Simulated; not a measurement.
{"formula": "Eu2MnSi2O7", "space_group": "P-42_1m", "property": "Bader charges", "method": {"name": "r²SCAN+U (U = 1.7 eV on Mn), with Bader's analysis of the density", "program": "our DFT code", "known_error": "In our tests on over 100 crystals, our DFT code's and VASP's mean charges of an element differed by 0.01 e in the median, and by about 0.3 e at most, in perchlorates, where our DFT code's match a calculation with all the electrons."}, "notes": ["Sites are numbered by element in the order of the structure's list, and are given only where an element's atoms differ by 0.05 e or more.", "A Bader charge is not an oxidation state: in a salt it's usually smaller, and in an alloy it also counts how the atoms share the space.", "Our own script averages the atoms' charges, and gives any maximum of the density on a bond between two like atoms of a non-metal or metalloid to those atoms.", "The remaining notes are on the crystal's structure and ground state.", "r²SCAN can make the volume of a compound of divalent Eu 5% too small.", "r²SCAN puts europium's filled 4f states too high, so the real gap may be much wider than r²SCAN's.", "r²SCAN+U can choose the wrong magnetic order, or give one to a crystal that really has none."], "caution": "The crystal's structure or ground state is in some doubt; see the notes after the results.", "values": {"mean_charges_e": {"Eu": 1.65, "Mn": 1.5, "Si": 3.3, "O": -1.63}, "charges_of_unlike_sites_e": {"O1": -1.71, "O2": -1.63, "O3": -1.61}, "mean_basin_volumes_Å3": {"Eu": 19.1, "Mn": 12.0, "Si": 2.9, "O": 16.3}}, "structure": {"cell": {"a": 8.128, "c": 5.141}, "sites": [["Eu", "4e", 0.1656, 0.6656, 0.4934], ["Mn", "2a", 0, 0, 0], ["Si", "4e", 0.3628, 0.8628, 0.0611], ["O", "2c", 0, 0.5, 0.8363], ["O", "4e", 0.3589, 0.8589, 0.7495], ["O", "8f", 0.0784, 0.1958, 0.79]], "relaxed_in": "r²SCAN+U (U = 1.7 eV on Mn)", "starting_structure": "a measured one from the Crystallography Open Database"}, "ground_state": {"method": "r²SCAN+U", "program": "our DFT code", "energy_above_hull_meV_per_atom": 0, "magnetic_order": "ferrimagnetic"}, "notes_on_the_results": {"notes": ["The remaining notes are on the crystal's structure and ground state.", "The lowest calculated mixture of competing phases rests on the fitted energy of Mn, with which that metal's compounds are usually off by 0.1 eV for each of its atoms, and seldom by over 0.3. Alloys and other metal-rich compounds of Mn are left out in r²SCAN+U, and one of them might lower the mixture.", "Going by its formulas, the lowest mixture of competing phases holds more trivalent Eu than the crystal does. r²SCAN binds that ion too weakly, and so puts the crystal too low against that mixture."]}, "run_times": {"this_property": ["Our DFT code, r²SCAN+U single point with Bader charges (24 atoms, 128 k-points, spin-polarised): 1.7 min on 16 vCPUs (AMD EPYC)."]}}